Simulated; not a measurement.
{"formula": "C", "space_group": "Fd-3m", "property": "a dopant's or impurity's charge states, levels and formation energy", "of": {"defect": "Rh on C's site"}, "series": ["Guests on C's site in C (Fd-3m)", "Rh on C's site in different crystals"], "results": {"r²SCAN": {"method": {"name": "r²SCAN supercell at one k-point, searched from several starting structures in PBEsol, corrected for its size, and set against HSE06's band edges, with the energies of the states that are stable or nearly so from a larger supercell of 280 atoms", "program": "VASP 6.6.1 for the supercells and the alignment of the band edges, and our DFT code for the host's permittivities, gap in HSE06 and competing phases, with our own scripts for the search, the relaxations and the size correction", "known_error": "As it's run here, against 33 measured levels of 4d and 5d metals on a site (21 in Si or Ge), this method was 0.18 eV off on average, or 14% of the gap (35% at worst), and mostly too high, where guessing mid-gap is 26% off. Any that it didn't find in the gap (5) count as at its edge. That passed our mark. The tests of the method as it's run here weren't blind: the calculation, and our rules for which values count, were refined after results on those cases had been seen, though nothing was fitted to them. Formation energies were checked only for 8 interstitial 3d metals in Si, and were 0.43 eV (16%) from measured ones on average, and mostly too low.", "formation_energies": "They are VASP's, all lowered by 0.27 eV, which is our DFT code's difference from it on single points at a charge of +1, each with its own elements. That is because VASP's PAW files here are lighter."}, "values": {"host_band_gap_in_HSE06_eV": 5.3, "stable_charges": [1, 0, -1], "transition_levels": [{"charges": "+1/0", "above_valence_band_eV": 3.07, "below_conduction_band_eV": 2.23}, {"charges": "0/-1", "above_valence_band_eV": 4.34, "below_conduction_band_eV": 0.96}], "formation_energy_with_fermi_level_at_valence_band_top_eV": {"+1": 7.13, "0": 10.2, "-1": 14.54, "-2": 20.48}, "formation_energy_with_fermi_level_in_mid_gap_eV": 9.78, "growth_for_these_energies": {"favours_the_defect": "most", "chemical_potentials_from_elements_at_0_K_eV": {"Rh": 0.0, "C": 0.12}, "in_equilibrium_with": ["elemental Rh"]}, "unpaired_electrons": {"+1": 0, "0": 1, "-1": 0}, "capture_of_a_carrier": {"charge_before": 0, "captures": "hole", "zero_phonon_line_eV": 3.07, "relaxation_energy_eV": 0.32, "mean_phonon_energy_meV": 93, "huang_rhys_factor": 3.4, "classical_barrier_to_nonradiative_capture_eV": 5.89, "emission_peak_if_radiative_eV": 2.75, "emission_width_at_300_K_eV": 0.42}}, "bader_charges": {"method": "Bader's partition of r²SCAN's density in our DFT code, on VASP's structures and spins, in units of e. They are usually much smaller than formal charges.", "by_the_cell's_charge": {"+1": {"guest": 0.55, "atom_that_it_replaces": 0.0, "nearest_neighbours": [{"element": "C", "count": 4, "mean_charge": -0.11, "in_the_perfect_crystal": 0.0}]}, "0": {"guest": 0.49, "atom_that_it_replaces": 0.0, "nearest_neighbours": [{"element": "C", "count": 4, "mean_charge": -0.11, "in_the_perfect_crystal": 0.0}]}, "−1": {"guest": 0.42, "atom_that_it_replaces": 0.0, "nearest_neighbours": [{"element": "C", "count": 4, "mean_charge": -0.11, "in_the_perfect_crystal": 0.0}]}}}, "second_code": {"method": "Our DFT code repeated the stable states in r²SCAN as single points on VASP's structures and spins, with its own PAW files and its own energies of the elements. It then searched each for a lower electronic state, with the spin free and the atoms held. The structures, the band edges, any change in a larger supercell and any hydrogen-like estimate are taken from the first calculation, so those aren't checked.", "levels_above_valence_band": {"(+1/0)": {"VASP_eV": 3.07, "dft_eV": 3.09, "difference_as_percent_of_the_gap": 0.5}, "(0/−1)": {"VASP_eV": 4.34, "dft_eV": 4.36, "difference_as_percent_of_the_gap": 0.4}}, "formation_energy_from_the_elements_in_mid_gap": {"VASP_eV": 9.93, "dft_eV": 9.67, "difference_as_percent": -2.7}, "search_by_charge": {"+1": "It found no state more than 0.05 eV lower.", "0": "It found no state more than 0.05 eV lower.", "−1": "It found no state more than 0.05 eV lower."}}, "g0w0": {"method": "Our DFT code ran G₀W₀ from r²SCAN, without spin–orbit coupling, on the host's own cell, with a k-mesh of 6×6×6, and on the defect's closed shells, with the supercell's 128 sites and one k-point. A closed shell's quasiparticle gives the level with the atoms held, and our own code corrects that for the cell's size, taking its charge as a point. VASP's energy of the relaxation that follows is added where an electron leaves, and subtracted where one arrives. A level that takes several electrons at once is the mean of its steps. These levels weren't converged in the cell's size or checked against measurements, and a d or f level can depend strongly on the functional from which G₀W₀ starts.", "host's_gap_eV": 5.78, "levels": {"(+1/0)": {"r²SCAN's_level_as_percent_of_HSE06's_gap": 58, "G₀W₀'s_level_above_its_valence_band_eV": 3.21, "as_percent_of_its_gap": 56, "steps": [{"from_charge": 1, "to_charge": 0, "G₀W₀'s_level_with_the_atoms_held_eV": 3.44, "r²SCAN's_relaxation_energy_eV": 0.29, "change_in_a_larger_supercell_eV": 0.06}]}, "(0/−1)": {"r²SCAN's_level_as_percent_of_HSE06's_gap": 82, "G₀W₀'s_level_above_its_valence_band_eV": 4.67, "as_percent_of_its_gap": 81, "steps": [{"from_charge": -1, "to_charge": 0, "G₀W₀'s_level_with_the_atoms_held_eV": 4.33, "r²SCAN's_relaxation_energy_eV": 0.27, "change_in_a_larger_supercell_eV": 0.06}]}}}}, "HSE06": {"method": {"name": "HSE06 supercell at one k-point, with the atoms relaxed from where r²SCAN left them after a search in PBEsol, and corrected for its size, with r²SCAN's changes of energy in a larger supercell of 280 atoms", "program": "Our DFT code, after the semilocal runs in VASP 6.6.1, with our own scripts for the search, the relaxations and the size correction", "known_error": "As it's run here, against 33 measured levels of 4d and 5d metals on a site (21 in Si or Ge), this method was 0.12 eV off on average, or 10% of the gap (32% at worst), and mostly too high, where guessing mid-gap is 26% off. Any that it didn't find in the gap (6) count as at its edge. That passed our mark. The tests of the method as it's run here weren't blind: the calculation, and our rules for which values count, were refined after results on those cases had been seen, though nothing was fitted to them."}, "values": {"host_band_gap_eV": 5.3, "stable_charges": [1, 0, -1], "transition_levels": [{"charges": "+1/0", "above_valence_band_eV": 2.93, "below_conduction_band_eV": 2.37}, {"charges": "0/-1", "above_valence_band_eV": 4.2, "below_conduction_band_eV": 1.09}], "capture_of_a_carrier": {"charge_before": 0, "captures": "hole", "zero_phonon_line_eV": 2.93, "relaxation_energy_eV": 0.33, "mean_phonon_energy_meV": 92, "huang_rhys_factor": 3.6, "classical_barrier_to_nonradiative_capture_eV": 5.17, "emission_peak_if_radiative_eV": 2.6, "emission_width_at_300_K_eV": 0.42}}}, "DD-RSH-CAM": {"method": {"name": "DD-RSH-CAM supercell at one k-point, with the atoms relaxed from where r²SCAN left them after a search in PBEsol, and corrected for its size, with r²SCAN's changes of energy in a larger supercell of 280 atoms", "program": "Our DFT code, after the semilocal runs in VASP 6.6.1, with our own scripts for the search, the relaxations and the size correction", "known_error": "As it's run here, against 31 measured levels of 4d and 5d metals on a site (21 in Si or Ge), this method was 0.17 eV off on average, or 13% of the gap (32% at worst), and mostly too high, where guessing mid-gap is 25% off. Any that it didn't find in the gap (6) count as at its edge. That passed our mark. It gave no value for 2 more. The tests of the method as it's run here weren't blind: the calculation, and our rules for which values count, were refined after results on those cases had been seen, though nothing was fitted to them."}, "values": {"host_band_gap_eV": 5.56, "stable_charges": [1, 0, -1], "transition_levels": [{"charges": "+1/0", "above_valence_band_eV": 3.12, "below_conduction_band_eV": 2.44}, {"charges": "0/-1", "above_valence_band_eV": 4.38, "below_conduction_band_eV": 1.17}], "capture_of_a_carrier": {"charge_before": 0, "captures": "hole", "zero_phonon_line_eV": 3.12, "relaxation_energy_eV": 0.33, "mean_phonon_energy_meV": 94, "huang_rhys_factor": 3.6, "classical_barrier_to_nonradiative_capture_eV": 5.79, "emission_peak_if_radiative_eV": 2.78, "emission_width_at_300_K_eV": 0.43}}}}, "agreement": "The functionals r²SCAN, HSE06 and DD-RSH-CAM agree that this defect can turn positive (a donor level) or negative (an acceptor level), and that it is stable at a charge of +1, 0 and −1. A level counts here however deep it is, and needn't dope the crystal. Of the levels that can be compared, (+1/0) differs most: r²SCAN, HSE06 and DD-RSH-CAM put it 58%, 55% and 56% of the way up their gaps, and differ by 3% of the gap. These results aren't independent: the hybrids start from r²SCAN's structures and spins, or from each other's, and try no other charge, and r²SCAN takes HSE06's band edges.", "formation_energy_from_the_elements_in_mid_gap": {"about": "The guest comes from its element at 0 K, and any atom that it replaces returns to its own, so no compound limits their chemical potentials. The Fermi level is in the middle of HSE06's gap, and each method has its own lowest charge there. The elements have r²SCAN's structures and magnetic orders in each method, but for weak moments and moves worth under 0.05 eV, and any change that r²SCAN found in a larger supercell is added in each. Unless it's noted otherwise, the r²SCAN and rev-vdW-DF2 values are VASP's, shifted by our DFT code's difference from it on single points in r²SCAN. The HSE06 value comes from the same code and supercells as its levels, with no dispersion forces. The rev-vdW-DF2 value comes from single points in VASP on r²SCAN's structures and spins, at each charge within 0.5 eV of the lowest in r²SCAN. HSE06's and rev-vdW-DF2's formation energies haven't been checked against measurements. HSE06's value rests on elemental Rh, and a hybrid is poorly suited to a metal with partly filled d bands. The shift of VASP's values is 0.27 eV downwards.", "r²SCAN": {"program": "VASP, shifted towards our DFT code", "charge": 1, "energy_eV": 9.67}, "HSE06": {"program": "our DFT code", "charge": 1, "energy_eV": 9.52, "by_charge_with_fermi_level_at_valence_band_top_eV": {"+1": 6.87, "0": 9.8, "−1": 14.0}}, "rev-vdW-DF2": {"program": "VASP, shifted towards our DFT code", "charge": 1, "energy_eV": 9.9}, "agreement": {"on_the_sign": "they agree", "spread_eV": 0.38, "spread_as_percent_of_the_mean_size": 4}}, "explaining_quantities": {"about": "These are for the first supercell, and the charges that came out stable, except those whose energy is only an estimate. Each functional relaxes from the last one's structure, and stops once it's predicted to gain under 8 meV more (16 in r²SCAN, after its first step), so distances may be a few hundredths of an Å off its own minimum, or still the last one's. One k-point can split bonds that should be equal, by as much as 6% for a soft centre in a narrow gap, and so a splitting of that size doesn't show a real distortion. A guest's move off its site may be false too. Orbitals are Kohn–Sham ones at the supercell's one k-point, which misses the band edges, and count from that functional's own valence-band top with no correction for the cell's charge, so they aren't transition levels. The nearest atoms needn't all be bonded.", "host_band_edges_on_r²SCAN's_structure_with_the_mean_potentials_aligned": {"r²SCAN": {"valence_band_top_eV": 0.0, "conduction_band_bottom_eV": 4.33}, "HSE06": {"valence_band_top_eV": -0.6, "conduction_band_bottom_eV": 4.7}}, "host_static_permittivity_in_r²SCAN_principal_values": [5.8, 5.8, 5.8], "r²SCAN": {"moments_and_shares": "within VASP's atomic spheres", "nearest_atoms_of_the_replaced_atom_Å": {"C": [1.54, 1.54, 1.54, 1.54]}, "by_charge": {"+1": {"no_atom_moved_in_this_functional": true, "nearest_atoms_Å": {"C": [1.81, 1.82, 1.82, 1.82]}, "guest_off_its_site_Å": 0.02, "largest_move_of_a_host_atom_Å": 0.29, "the_cell's_moment_μB": 0, "highest_filled_orbital": {"eV": -0.46, "percent_on_the_guest": 2}, "lowest_empty_orbital": {"eV": 2.81, "percent_on_the_guest": 50}}, "0": {"nearest_atoms_Å": {"C": [1.82, 1.82, 1.82, 1.83]}, "guest_off_its_site_Å": 0.11, "largest_move_of_a_host_atom_Å": 0.34, "the_cell's_moment_μB": 1, "moment_on_the_guest_μB": 0.38, "highest_filled_orbital": {"eV": 2.65, "percent_on_the_guest": 50}, "lowest_empty_orbital": {"eV": 3.47, "percent_on_the_guest": 49}}, "-1": {"nearest_atoms_Å": {"C": [1.81, 1.81, 1.84, 1.85]}, "guest_off_its_site_Å": 0.23, "largest_move_of_a_host_atom_Å": 0.4, "the_cell's_moment_μB": 0, "highest_filled_orbital": {"eV": 3.29, "percent_on_the_guest": 50}, "lowest_empty_orbital": {"eV": 4.44, "percent_on_the_guest": 42}}}}, "HSE06": {"moments_and_shares": "Hirshfeld's and Voronoi's, in our DFT code", "nearest_atoms_of_the_replaced_atom_Å": {"C": [1.54, 1.54, 1.54, 1.54]}, "by_charge": {"+1": {"nearest_atoms_Å": {"C": [1.81, 1.81, 1.81, 1.81]}, "guest_off_its_site_Å": 0.02, "largest_move_of_a_host_atom_Å": 0.28, "the_cell's_moment_μB": 0, "highest_filled_orbital": {"eV": -0.49, "percent_on_the_guest": 1}, "lowest_empty_orbital": {"eV": 3.67, "percent_on_the_guest": 28}}, "0": {"nearest_atoms_Å": {"C": [1.81, 1.81, 1.83, 1.83]}, "guest_off_its_site_Å": 0.11, "largest_move_of_a_host_atom_Å": 0.34, "the_cell's_moment_μB": 1, "moment_on_the_guest_μB": 0.33, "highest_filled_orbital": {"eV": 2.69, "percent_on_the_guest": 27}, "lowest_empty_orbital": {"eV": 4.31, "percent_on_the_guest": 27}}, "-1": {"nearest_atoms_Å": {"C": [1.81, 1.81, 1.85, 1.85]}, "guest_off_its_site_Å": 0.25, "largest_move_of_a_host_atom_Å": 0.4, "the_cell's_moment_μB": 0, "highest_filled_orbital": {"eV": 3.31, "percent_on_the_guest": 26}, "lowest_empty_orbital": {"eV": 5.37, "percent_on_the_guest": 22}}}}, "DD-RSH-CAM": {"moments_and_shares": "Hirshfeld's and Voronoi's, in our DFT code", "nearest_atoms_of_the_replaced_atom_Å": {"C": [1.54, 1.54, 1.54, 1.54]}, "by_charge": {"+1": {"nearest_atoms_Å": {"C": [1.8, 1.8, 1.81, 1.81]}, "guest_off_its_site_Å": 0.02, "largest_move_of_a_host_atom_Å": 0.28, "the_cell's_moment_μB": 0, "highest_filled_orbital": {"eV": -0.5, "percent_on_the_guest": 1}, "lowest_empty_orbital": {"eV": 4.07, "percent_on_the_guest": 27}}, "0": {"nearest_atoms_Å": {"C": [1.81, 1.81, 1.82, 1.82]}, "guest_off_its_site_Å": 0.11, "largest_move_of_a_host_atom_Å": 0.33, "the_cell's_moment_μB": 1, "moment_on_the_guest_μB": 0.33, "highest_filled_orbital": {"eV": 2.66, "percent_on_the_guest": 26}, "lowest_empty_orbital": {"eV": 4.7, "percent_on_the_guest": 26}}, "-1": {"nearest_atoms_Å": {"C": [1.8, 1.81, 1.85, 1.85]}, "guest_off_its_site_Å": 0.25, "largest_move_of_a_host_atom_Å": 0.4, "the_cell's_moment_μB": 0, "highest_filled_orbital": {"eV": 3.27, "percent_on_the_guest": 25}, "lowest_empty_orbital": {"eV": 5.73, "percent_on_the_guest": 20}}}}}, "structure": {"host": {"relaxed_in": "r²SCAN", "relaxed_by": "our DFT code", "origin_choice": 2, "cell": {"a": 3.56}, "sites": [["C", "8a", 0.125, 0.125, 0.125]], "starting_structure": "a measured one from the Crystallography Open Database"}, "defect_in_r²SCAN": {"supercell_vectors_Å": [[7.119, -7.119, 0.0], [7.119, 0.0, 7.119], [0.0, -7.119, 7.119]], "the_16_nearest_atoms_from_the_guest_by_charge_Å": {"+1": [["C", -1.03, 1.06, 1.06], ["C", -1.03, -1.06, -1.06], ["C", 1.07, -1.04, 1.04], ["C", 1.07, 1.04, -1.04], ["C", -1.8, -1.82, -0.01], ["C", -1.8, 1.82, 0.01], ["C", -1.8, 0.01, 1.82], ["C", -1.8, -0.01, -1.82], ["C", 0.02, 1.81, 1.81], ["C", 0.02, -1.81, -1.82], ["C", 0.03, -1.82, 1.82], ["C", 0.03, 1.82, -1.82], ["C", 1.84, -0.01, 1.81], ["C", 1.83, -1.81, 0.01], ["C", 1.84, 1.81, -0.01], ["C", 1.84, 0.01, -1.81]], "0": [["C", 0.94, -1.1, 1.1], ["C", 0.94, 1.1, -1.1], ["C", -1.12, -1.02, -1.01], ["C", -1.12, 1.01, 1.02], ["C", 1.71, 1.83, -0.03], ["C", 1.71, -1.83, 0.03], ["C", 1.71, 0.03, -1.83], ["C", 1.71, -0.03, 1.83], ["C", -0.11, -1.81, -1.81], ["C", -0.11, 1.81, 1.81], ["C", -0.09, 1.83, -1.83], ["C", -0.09, -1.84, 1.84], ["C", -1.91, -0.01, -1.81], ["C", -1.91, 1.81, 0.01], ["C", -1.91, -1.81, -0.01], ["C", -1.91, 0.01, 1.81]], "-1": [["C", 0.8, -1.15, 1.15], ["C", 0.8, 1.15, -1.15], ["C", -1.21, 0.98, 0.99], ["C", -1.21, -0.98, -0.98], ["C", 1.57, 1.84, -0.04], ["C", 1.57, -1.84, 0.04], ["C", 1.57, 0.04, -1.84], ["C", 1.57, -0.04, 1.84], ["C", -0.24, 1.8, 1.8], ["C", -0.24, -1.8, -1.8], ["C", -0.22, 1.85, -1.85], ["C", -0.22, -1.85, 1.85], ["C", -2.02, 1.79, 0.01], ["C", -2.02, -1.8, -0.01], ["C", -2.02, -0.01, -1.8], ["C", -2.02, 0.01, 1.8]]}}}, "notes": {"on all the methods": ["Charges from +1 to −3 were calculated, in a supercell of 128 atoms whose images lie 10.1 Å apart. There, at one mean-value k-point, away from Γ, VASP relaxed 30 defect structures with PBEsol, and then, with r²SCAN, the best at each charge that the defect held. A relaxation stops, often at its first step in the second functional, once it is predicted to gain under 4 meV more in the first or 8 meV in the second (16 after its first step), and that gain is counted. One that runs out of steps may have up to 50 meV left. The size correction (after Kumagai and Oba) uses a static permittivity of 5.8. Of the structures in PBEsol, 12 began from random distortions, at charges of +1, 0 and −1. Where PBEsol left other forms near the best there, the lowest few were relaxed in r²SCAN too. That stage found no clearly lower state that is counted.", "Only the nearest neighbours are listed, so longer bonds may be left out.", "Every value leaves out spin–orbit coupling, which in r²SCAN hardly changes the host's gap.", "The host was relaxed with its symmetry kept. On a coarser k-mesh that both codes took, VASP's gap with the supercell's PAW files differs from our DFT code's in HSE06 by −0.018 eV (−0.3%), and in DD-RSH-CAM by −0.009 eV (−0.2%).", "DD-RSH-CAM's share of exact exchange comes from the electronic permittivity in r²SCAN, and wasn't made self-consistent. Fitted to the screening in the random-phase approximation on r²SCAN's bands, its inverse range is 1.68 Å⁻¹.", "The search can still miss a lower structure. In 91 settled defects of a random sample, twelve further random starting structures at each charge that they held lowered the least energy at some Fermi level by over 0.1 eV in 11, in r²SCAN's first supercell. The median of those falls was 0.4 eV (17% of the gap), and the largest 1.9 eV. Counting unstable charges too, 27 of 424 states fell by over 0.1 eV. This record's values include no such further random structures.", "To scale any error here, 0.1 eV is 1.9% of this crystal's gap in HSE06. The tests and other runs of ours that the methods' notes cite mostly used earlier builds of the programs."], "on r²SCAN": ["Aligned by the mean electrostatic potential, HSE06's valence-band top lies 0.60 eV below r²SCAN's, and its conduction-band bottom 0.38 eV above r²SCAN's, whose gap is 4.33 eV with the supercell's settings. Unless it is said below, a deep level stays put while those edges move, so its depth changes by that edge's shift.", "With r²SCAN, VASP also relaxed the states that are stable or nearly so in a larger supercell, of 280 atoms whose images lie 12.8 Å apart, and corrected them likewise. That changed their energies by −0.19 eV at +1, −0.13 eV at 0 and −0.07 eV at −1. The results include those changes, while the structures and the relaxation that follows a capture are the first cell's. Any other charge takes the change of the nearest one that was repeated. Counting from the valence-band top, the first cell alone gave (+1/0) at 3.01 eV; (0/−1) at 4.28 eV. A still larger cell might move the formation energy by up to as much again, either way.", "At a charge of −1, it has 4 C at 1.81 to 1.85 Å, where C had 4 C at 1.54 Å. At a charge of 0, with one unpaired electron and 43% of the atoms' spin on one Rh, it has 4 C at 1.82 Å, where C had 4 C at 1.54 Å. At a charge of +1, it has 4 C at 1.82 Å, where C had 4 C at 1.54 Å.", "At a charge of 0 the defect can capture a hole from the valence-band top, which frees 3.07 eV. The atoms then move, by 1.4 amu^½ Å in mass-weighted distance, and give 0.32 eV to phonons, so the emission peaks at 2.75 eV. By the forces that set off that motion, the phonons' mean energy is 93 meV, and so the Huang–Rhys factor is 3.4. That makes the band 0.41 eV wide at half its height in the cold, and 0.42 eV at 300 K. The two states' parabolas cross 5.9 eV up, which is the classical barrier to capture without light. Any error in HSE06's gap passes into these energies. Stiff modes rule the phonons' mean energy, so the Huang–Rhys factor is a lower bound. This isn't the light of a transition within Rh's own d or f shells, which wasn't calculated. In our tests of an earlier version of this method in GaN, emission peaks were 0.15 to 0.9 eV too low, or 4 to 26% of its gap.", "Where Rh has a partly filled d or f shell, its levels are less sure, since r²SCAN misplaces such a shell.", "With the Fermi level at the valence-band top, the formation energy is 27.20 eV at a charge of −3. By these runs that charge is never stable, and in a larger cell the defect may not keep it.", "The supercell's shape and volume were held, and the strain around this Rh reaches its images, so the formation energies may be too high or too low.", "HSE06 often makes so wide a gap too narrow, by a few tenths of an eV or, in the widest, by over 2 eV, so levels may lie further from one edge or both than is given, and one just inside the true gap may be missed. The edges' error also passes into the formation energies of charged states, and of those with a shallow or localised carrier.", "The chemical potentials rest on energies at 0 K in r²SCAN, by our DFT code, of the elements, the host and any competing phases, each relaxed within its symmetry and searched for lower magnetic states in small cells. Those phases were picked from lists of known and predicted crystals by earlier calculations and learned potentials' estimates, so one may have been missed. Unmeasured cells that seem to be only the host with a little of the guest weren't counted.", "Carbon's chemical potential is diamond's own, counted from graphite."], "on HSE06": ["Our DFT code then relaxed the perfect cell and six of the defect's structures in HSE06, on the same lattice. The perfect cell's atoms hardly moved. The valence-band top is the perfect cell's highest level, moved by HSE06's step from its k-point to the true top, and the gap of 5.3 eV is HSE06's by our DFT code.", "At each structure's end our DFT code searched for a lower electronic state, with the net spin free. The atoms were held in that search, so it can miss a state that is lower only once they have moved. For the states that count it found none more than 0.03 eV lower.", "With r²SCAN, VASP also relaxed the states that are stable or nearly so in a larger supercell, of 280 atoms whose images lie 12.8 Å apart, and corrected them likewise. That changed their energies by −0.19 eV at +1, −0.13 eV at 0 and −0.07 eV at −1. HSE06 wasn't run in that cell, and its energies at those charges are given the same changes. Any other charge takes the change of the nearest one that was repeated.", "As the Fermi level rises through the gap, the defect's charge goes from +1 to 0, then −1. (+1/0) lies 2.93 eV above the valence-band top and 2.37 eV below the conduction-band bottom. (0/−1) lies 4.20 eV above the valence-band top and 1.09 eV below the conduction-band bottom.", "Counting from the valence-band top, the study from r²SCAN's energies, in the same gap, has (+1/0) at 3.07 eV; (0/−1) at 4.34 eV.", "At a charge of −1, it has 4 C at 1.81 to 1.85 Å, where C had 4 C at 1.54 Å. At a charge of 0, with one unpaired electron and 61% of the atoms' spin on one Rh and two C, it has 4 C at 1.82 Å, where C had 4 C at 1.54 Å. At a charge of +1, it has 4 C at 1.81 Å, where C had 4 C at 1.54 Å.", "The defect's own relaxation in HSE06 gained 0.01 eV at +1, 0.01 eV at 0, 0.01 eV at −1, 0.01 eV at −2 and 0.00 eV at −3.", "At a charge of 0 the defect can capture a hole from the valence-band top, which frees 2.93 eV. The atoms then move, by 1.4 amu^½ Å in mass-weighted distance, and give 0.33 eV to phonons, so the emission peaks at 2.60 eV. By the forces that set off that motion, the phonons' mean energy is 92 meV, and so the Huang–Rhys factor is 3.6. That makes the band 0.41 eV wide at half its height in the cold, and 0.42 eV at 300 K. The two states' parabolas cross 5.2 eV up, which is the classical barrier to capture without light. Any error in HSE06's gap passes into these energies. Stiff modes rule the phonons' mean energy, so the Huang–Rhys factor is a lower bound. This isn't the light of a transition within Rh's own d or f shells, which wasn't calculated. This hybrid's light, as it's calculated here, wasn't checked against measurement.", "Where Rh has a partly filled d or f shell, its levels are less sure, since its starting structures and spins come from semilocal functionals, and a hybrid too can misplace such a shell.", "HSE06 often makes so wide a gap too narrow, by a few tenths of an eV or, in the widest, by over 2 eV, so levels may lie further from one edge or both than is given, and one just inside the true gap may be missed."], "on DD-RSH-CAM": ["Our DFT code then relaxed the perfect cell and six of the defect's structures in DD-RSH-CAM, on the same lattice. The perfect cell's atoms hardly moved. The valence-band top is the perfect cell's highest level, moved by DD-RSH-CAM's step from its k-point to the true top, and the gap of 5.6 eV is DD-RSH-CAM's by our DFT code. DD-RSH-CAM's share of exact exchange falls from 100% at short range to 17% at long range, which is the inverse of the crystal's electronic permittivity, and is half way between at 0.3 Å.", "At each structure's end our DFT code searched for a lower electronic state, with the net spin free. The atoms were held in that search, so it can miss a state that is lower only once they have moved. For the states that count it found none more than 0.03 eV lower.", "With r²SCAN, VASP also relaxed the states that are stable or nearly so in a larger supercell, of 280 atoms whose images lie 12.8 Å apart, and corrected them likewise. That changed their energies by −0.19 eV at +1, −0.13 eV at 0 and −0.07 eV at −1. DD-RSH-CAM wasn't run in that cell, and its energies at those charges are given the same changes. Any other charge takes the change of the nearest one that was repeated.", "As the Fermi level rises through the gap, the defect's charge goes from +1 to 0, then −1. (+1/0) lies 3.12 eV above the valence-band top and 2.44 eV below the conduction-band bottom. (0/−1) lies 4.38 eV above the valence-band top and 1.17 eV below the conduction-band bottom.", "Counting from the valence-band top, the study from r²SCAN's energies, in HSE06's gap of 5.3 eV, has (+1/0) at 3.07 eV; (0/−1) at 4.34 eV. That puts (+1/0) 2.23 eV and (0/−1) 0.96 eV below HSE06's conduction-band bottom.", "At a charge of −1, it has 4 C at 1.80 to 1.85 Å, where C had 4 C at 1.54 Å. At a charge of 0, with one unpaired electron and 61% of the atoms' spin on one Rh and two C, it has 4 C at 1.82 Å, where C had 4 C at 1.54 Å. At a charge of +1, it has 4 C at 1.81 Å, where C had 4 C at 1.54 Å.", "The defect's own relaxation in DD-RSH-CAM gained 0.02 eV at +1, 0.01 eV at 0, 0.01 eV at −1, 0.01 eV at −2 and 0.00 eV at −3.", "At a charge of 0 the defect can capture a hole from the valence-band top, which frees 3.12 eV. The atoms then move, by 1.4 amu^½ Å in mass-weighted distance, and give 0.33 eV to phonons, so the emission peaks at 2.78 eV. By the forces that set off that motion, the phonons' mean energy is 94 meV, and so the Huang–Rhys factor is 3.6. That makes the band 0.42 eV wide at half its height in the cold, and 0.43 eV at 300 K. The two states' parabolas cross 5.8 eV up, which is the classical barrier to capture without light. Any error in DD-RSH-CAM's gap passes into these energies. Stiff modes rule the phonons' mean energy, so the Huang–Rhys factor is a lower bound. This isn't the light of a transition within Rh's own d or f shells, which wasn't calculated. This hybrid's light, as it's calculated here, wasn't checked against measurement.", "Where Rh has a partly filled d or f shell, its levels are less sure, since its starting structures and spins come from semilocal functionals, and a hybrid too can misplace such a shell."]}, "run_times": ["HSE06 single point, with a search for lower states, in our DFT code, 2 runs (128 atoms): 66 to 159 s each on 8 vCPUs (AMD EPYC).", "HSE06 relaxation, with a search for lower states, in our DFT code (128 atoms): 114 s on 8 vCPUs (AMD EPYC).", "HSE06 band edges of the host in our DFT code (2 atoms): 4 s on 16 vCPUs (AMD EPYC).", "HSE06 relaxation, with a search for lower states, in our DFT code, 6 runs (128 atoms): 13 to 24 s each on one H200.", "DD-RSH-CAM single point, with a search for lower states, in our DFT code, 2 runs (128 atoms): 89 to 202 s each on 8 vCPUs (AMD EPYC).", "DD-RSH-CAM relaxation, with a search for lower states, in our DFT code (128 atoms): 118 s on 8 vCPUs (AMD EPYC).", "DD-RSH-CAM band edges of the host in our DFT code (2 atoms): 6 s on 16 vCPUs (AMD EPYC).", "DD-RSH-CAM relaxation, with a search for lower states, in our DFT code, 6 runs (128 atoms): 21 to 45 s each on one H200.", "HSE06 single point of a reference in our DFT code, 2 runs (1 to 4 atoms): 16 to 25 s each on 8 vCPUs (AMD EPYC).", "r²SCAN single point, with a search for lower states, in our DFT code, 4 runs (128 atoms): 45 to 119 s each on 8 vCPUs (Intel Xeon).", "r²SCAN single point of a reference in our DFT code, 2 runs (1 to 4 atoms): 5 s each on 8 vCPUs (AMD EPYC).", "G₀W₀ of the host in our DFT code (2 atoms): 6 s on 16 vCPUs (AMD EPYC).", "G₀W₀ of a doped supercell in our DFT code, 2 runs (128 atoms): 59 to 116 s each on 16 vCPUs (AMD EPYC)."]}